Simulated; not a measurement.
{"formula": "C6H2Br2ClF", "space_group": "P2_1/c", "property": "electric field gradients and quadrupole couplings", "method": {"name": "r²SCAN+rVV10", "program": "dft", "known_error": "In our tests on 74 crystals, 83 quadrupole couplings of various elements lay typically 10% from the measured ones, and within 25% four times in five, though small ones can be far off."}, "notes": ["The gradients are for atoms at rest. Vzz is the tensor's principal value of largest size. A coupling is the size of eQVzz/h, for the isotope's tabulated quadrupole moment Q (Stone, IAEA, INDC(NDS)-0833, 2021). A site's number counts its element's sites in the structure's order.", "Our tests had no ²H. Where water or a CH₃, NH₃ or NH₄ group turns, a measured coupling is an average, and can be far smaller.", "The remaining notes are on the crystal's structure and ground state.", "In a crystal of molecules, the gap in r²SCAN+rVV10 was typically 35 to 45% narrower than by G₀W₀ in our tests."], "structure": {"cell": {"a": 3.827, "b": 13.329, "c": 14.256, "beta": 93.18}, "sites": [["C", "4e", 0.0683, 0.2149, 0.1629], ["C", "4e", 0.094, 0.2109, 0.5954], ["C", "4e", 0.1869, 0.2303, 0.2564], ["C", "4e", 0.2455, 0.1206, 0.6229], ["C", "4e", 0.3381, 0.1769, 0.7803], ["C", "4e", 0.3703, 0.1018, 0.714], ["H", "4e", 0.0021, 0.2228, 0.5231], ["H", "4e", 0.4899, 0.0304, 0.7323], ["Br", "4e", 0.125, 0.5902, 0.3753], ["Br", "4e", 0.4911, 0.6497, 0.5955], ["Cl", "4e", 0.1475, 0.1382, 0.3395], ["F", "4e", 0.2754, 0.0486, 0.5583]], "relaxed_in": "r²SCAN+rVV10", "starting_structure": "a measured one from the Crystallography Open Database"}, "values": {"sites": {"C1": {"Vzz_1e21_V_per_m2": -2.72, "asymmetry": 0.74}, "C2": {"Vzz_1e21_V_per_m2": 1.87, "asymmetry": 0.37}, "C3": {"Vzz_1e21_V_per_m2": 2.66, "asymmetry": 0.57}, "C4": {"Vzz_1e21_V_per_m2": -4.17, "asymmetry": 0.76}, "C5": {"Vzz_1e21_V_per_m2": -2.72, "asymmetry": 0.71}, "C6": {"Vzz_1e21_V_per_m2": 1.91, "asymmetry": 0.37}, "H1": {"Vzz_1e21_V_per_m2": 2.85, "asymmetry": 0.08, "isotope": "2H", "quadrupole_coupling_size_MHz": 0.197, "highest_NQR_line_MHz": 0.151}, "H2": {"Vzz_1e21_V_per_m2": 2.85, "asymmetry": 0.08, "isotope": "2H", "quadrupole_coupling_size_MHz": 0.197, "highest_NQR_line_MHz": 0.152}, "Br1": {"Vzz_1e21_V_per_m2": 78.3, "asymmetry": 0.09, "isotope": "79Br", "quadrupole_coupling_size_MHz": 584, "highest_NQR_line_MHz": 292}, "Br2": {"Vzz_1e21_V_per_m2": 78.7, "asymmetry": 0.13, "isotope": "79Br", "quadrupole_coupling_size_MHz": 587, "highest_NQR_line_MHz": 294}, "Cl": {"Vzz_1e21_V_per_m2": 37.3, "asymmetry": 0.15, "Vzz_axis": "towards a neighbouring C", "isotope": "35Cl", "quadrupole_coupling_size_MHz": 73.6, "highest_NQR_line_MHz": 37.0}, "F": {"Vzz_1e21_V_per_m2": 27.8, "asymmetry": 0.19}}}, "ground_state": {"method": "r²SCAN+rVV10", "program": "dft", "energy_above_hull_meV_per_atom": 244, "magnetic_order": "none"}, "notes_on_the_results": {"notes": ["Among the atoms of Cl, Vzz lies along 2 different directions.", "By Löwdin's projections, Cl's p orbital along the axis of Vzz holds 1.24 electrons, and the two across it 1.93 each on average. These counts move charge from anions to cations, so they compare only between sites with like neighbours, and to about 0.03 electron. In our tests such counts followed large changes of a gradient, but not always those of about 10%."]}, "run_times": {"this_property": ["r²SCAN+rVV10 single point with electric field gradients (48 atoms, 56 k-points): 26 s on 16 vCPUs (Intel Xeon).", "r²SCAN+rVV10 single point (48 atoms, 56 k-points): 35 s on 16 vCPUs (AMD EPYC).", "Together these used 16 vCPU-minutes."]}}